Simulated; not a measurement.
{"formula": "Fe2Co", "space_group": "Cmmm", "property": "phonon-limited electrical resistivity", "method": {"name": "Harmonic phonons and their coupling to each spin's electrons by linear response in PBEsol, without spin–orbit coupling, and then the Boltzmann equation with the spins held in the ground state's order, whose result our own script scales to the converged plasma energies", "program": "dft", "known_error": "It leaves out magnons and disorder of the spins, and in our tests it gave 0.24 to 0.79 times the measured resistivities of seven magnets that are ordered at 300 K, and Fe's current a polarisation of 21%, against 77% measured in a film (arXiv:2412.20531)."}, "notes": ["Its metals are perfectly ordered here, and a real alloy of them may not be. The resistivity is the ordered model's. Scattering by disorder is left out, and can far outweigh the phonons', so the disordered alloy's may be many times higher.", "The mesh of phonons stands for a supercell 12 Å wide.", "The resistivity that is given without an axis is the inverse of the conductivity's mean over directions, any mean free path is a mean too, and each plasma energy a root mean square.", "The current is shared between the spins by Ziman's formula, as if only phonons scattered, and no collision flipped a spin.", "Magnons and disorder of the spins are left out. They add to the resistivity and mix the two spins' currents, the more so the nearer the ordering temperature is, which isn't calculated here.", "A magnet's phonons are interpolated plainly, with no correction from the mesh for the Fermi surface, which can put λ a fifth or more off.", "These numbers are for spins that are held in order, which can itself make directions differ. If the real crystal orders only below 300 K, or not at all, then at 300 K its current isn't polarised, and any disordered moments may scatter more than the phonons do.", "It's in PBEsol since we don't run r²SCAN's linear response on magnets.", "The remaining notes are on the crystal's structure and ground state.", "r²SCAN puts the magnetic metals Cr, Fe and Co too low in energy beside many of their compounds, so one that has been made can seem unstable, most of all where that element is among its competing phases.", "r²SCAN can give a metal moments that are too large, or that the real one lacks, and can choose the wrong order."], "caution": "Some of these results are doubtful; see the notes after them.", "values": {"resistivity_300K_microohm_cm": 3.2, "resistivity_by_axis_300K_microohm_cm": {"a": 3.3, "b": 3.4, "c": 3.1}, "current_weighted_mean_free_path_300K_nm": 48, "currents_spin_polarisation_towards_the_majority_percent": 88, "largest_size_of_that_polarisation_along_any_direction_percent": 90, "carriers_by_spin": {"majority": {"plasma_energy_eV": 4.8, "states_at_fermi_level_per_eV_per_atom": 0.18, "electron_phonon_coupling_lambda": 0.086, "transport_electron_phonon_coupling": 0.078}, "minority": {"plasma_energy_eV": 1.9, "states_at_fermi_level_per_eV_per_atom": 0.21, "electron_phonon_coupling_lambda": 0.18, "transport_electron_phonon_coupling": 0.19}}}, "structure": {"cell": {"a": 4.018, "b": 12.074, "c": 2.824}, "sites": [["Fe", "2a", 0, 0, 0], ["Fe", "2c", 0.5, 0, 0.5], ["Fe", "4i", 0, 0.3323, 0], ["Co", "4j", 0, 0.1669, 0.5]], "relaxed_in": "r²SCAN", "starting_structure": "a calculated one from the Alexandria database"}, "ground_state": {"method": "r²SCAN", "program": "dft", "energy_above_hull_meV_per_atom": 2, "magnetic_order": "ferromagnetic"}, "notes_on_the_results": {"notes": ["The values aren't for the structure given, but for the one to which it relaxes again in PBEsol, where its volume is 3.5% smaller. The moments within its atoms' spheres are 9% below the ground state's, and its net moment is 6.81 μB per formula unit, against the ground state's 7.23.", "Any mean free path isn't scaled to the converged plasma energies, and its convergence wasn't checked. With an eighth of the points on the mesh for the Fermi surface, the resistivity differs by up to 18%. For any spin that carries much of the current, the full mesh's density of states is within 3% of the converged one. The phonons' own mesh wasn't refined. At q = (0, 0, 0.5), q = (0, 1, 0), q = (0.5, 0.5, 0) and q = (0.5, 0.5, 0.5) in the reciprocal axes of the cell that is given, where a distortion would double the primitive cell, the phonons are merely interpolated, so an instability there could be missed."]}, "run_times": {"this_property": ["PBEsol single point, 2 runs (6 atoms, spin-polarised): 5 s (120 k-points) and 20 s (1,296 k-points) on 4 vCPUs (AMD EPYC).", "PBEsol relaxation (6 atoms, 486 k-points, spin-polarised, 7 steps): 19 s on 4 vCPUs (AMD EPYC).", "PBEsol DFPT electron–phonon coupling with its ground state and Boltzmann resistivity (6 atoms, 486 k-points, 18-point q-mesh, 9,216-point fine k- and q-mesh, spin-polarised): 44 min on 60 vCPUs (Intel Xeon).", "Together these used 44 vCPU-hours."]}}